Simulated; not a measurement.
{"formula": "MnV3Sb2(PO4)6", "space_group": "P1", "property": "electric field gradients and quadrupole couplings", "method": {"name": "r²SCAN+U (U = 1.7 eV on Mn and 1 eV on V)", "program": "dft", "known_error": "In our tests on 74 crystals, none a known magnet or with a U, 83 quadrupole couplings lay typically 10% from the measured ones, but small ones can be far off, and in four salts with nearly degenerate d orbitals Fe's Mössbauer splittings were mostly 1.6 to 3 times too large."}, "notes": ["The gradients are for atoms at rest. Vzz is the tensor's principal value of largest size. A coupling is the size of eQVzz/h, for the isotope's tabulated quadrupole moment Q (Stone, IAEA, INDC(NDS)-0833, 2021). A site's number counts its element's sites in the structure's order.", "Spin–orbit coupling is left out, which can move the gradients at and beside Sb. In our tests it moved some heavy elements' by next to nothing, and Bi's in Bi₂Se₃ by over half.", "The gradients are those of the magnetic state, whose order, uneven filling of the orbitals or slight distortion can give a site a gradient or an asymmetry that the structure's symmetry forbids. Where it makes a site's atoms differ, the largest is given. An NQR line leaves out the hyperfine field of that order, which would split it.", "The remaining notes are on the crystal's structure and ground state.", "In our tests on oxides, the gap in r²SCAN with a U missed measured ones by 0.5 eV on average, and was about as often too wide as too narrow.", "r²SCAN+U can choose the wrong magnetic order, or give one to a crystal that really has none.", "With a U, an order of the d orbitals can distort a crystal far more than it really does."], "caution": "Some of these results are doubtful; see the notes after them.", "values": {"sites": {"Mn": {"Vzz_1e21_V_per_m2": 4.69, "asymmetry": 0.07, "isotope": "55Mn", "quadrupole_coupling_size_MHz": 37.4, "highest_NQR_line_MHz": 11.2}, "V1": {"Vzz_1e21_V_per_m2": -7.27, "asymmetry": 0.77, "isotope": "51V", "quadrupole_coupling_size_MHz": 9.15, "highest_NQR_line_MHz": 1.84}, "V2": {"Vzz_1e21_V_per_m2": -8.18, "asymmetry": 0.36, "isotope": "51V", "quadrupole_coupling_size_MHz": 10.3, "highest_NQR_line_MHz": 2.18}, "V3": {"Vzz_1e21_V_per_m2": -8.11, "asymmetry": 0.32, "isotope": "51V", "quadrupole_coupling_size_MHz": 10.2, "highest_NQR_line_MHz": 2.16}, "Sb1": {"Vzz_1e21_V_per_m2": -27.0, "asymmetry": 0.02, "Vzz_axis": "at 47° to its shortest bond (to O)", "isotope": "121Sb", "quadrupole_coupling_size_MHz": 354, "highest_NQR_line_MHz": 106}, "Sb2": {"Vzz_1e21_V_per_m2": -34.5, "asymmetry": 0.02, "Vzz_axis": "at 44° to its shortest bond (to O)", "isotope": "121Sb", "quadrupole_coupling_size_MHz": 452, "highest_NQR_line_MHz": 136}, "P1": {"Vzz_1e21_V_per_m2": 5.36, "asymmetry": 0.17}, "P2": {"Vzz_1e21_V_per_m2": -4.15, "asymmetry": 0.71}, "P3": {"Vzz_1e21_V_per_m2": -3.72, "asymmetry": 0.72}, "P4": {"Vzz_1e21_V_per_m2": 5.46, "asymmetry": 0.18}, "P5": {"Vzz_1e21_V_per_m2": -4.19, "asymmetry": 0.7}, "P6": {"Vzz_1e21_V_per_m2": 5.53, "asymmetry": 0.22}, "O1": {"Vzz_1e21_V_per_m2": -9.78, "asymmetry": 0.9, "isotope": "17O", "quadrupole_coupling_size_MHz": 6.05, "highest_NQR_line_MHz": 1.63}, "O2": {"Vzz_1e21_V_per_m2": 9.24, "asymmetry": 0.27, "isotope": "17O", "quadrupole_coupling_size_MHz": 5.72, "highest_NQR_line_MHz": 1.69}, "O3": {"Vzz_1e21_V_per_m2": 9.71, "asymmetry": 0.13, "isotope": "17O", "quadrupole_coupling_size_MHz": 6.01, "highest_NQR_line_MHz": 1.8}, "O4": {"Vzz_1e21_V_per_m2": 9.89, "asymmetry": 0.15, "isotope": "17O", "quadrupole_coupling_size_MHz": 6.12, "highest_NQR_line_MHz": 1.83}, "O5": {"Vzz_1e21_V_per_m2": 9.35, "asymmetry": 0.23, "isotope": "17O", "quadrupole_coupling_size_MHz": 5.79, "highest_NQR_line_MHz": 1.72}, "O6": {"Vzz_1e21_V_per_m2": 10.0, "asymmetry": 0.1, "isotope": "17O", "quadrupole_coupling_size_MHz": 6.2, "highest_NQR_line_MHz": 1.86}, "O7": {"Vzz_1e21_V_per_m2": 9.82, "asymmetry": 0.05, "isotope": "17O", "quadrupole_coupling_size_MHz": 6.08, "highest_NQR_line_MHz": 1.82}, "O8": {"Vzz_1e21_V_per_m2": 8.21, "asymmetry": 0.47, "isotope": "17O", "quadrupole_coupling_size_MHz": 5.08, "highest_NQR_line_MHz": 1.47}, "O9": {"Vzz_1e21_V_per_m2": 9.12, "asymmetry": 0.36, "isotope": "17O", "quadrupole_coupling_size_MHz": 5.64, "highest_NQR_line_MHz": 1.65}, "O10": {"Vzz_1e21_V_per_m2": 9.13, "asymmetry": 0.24, "isotope": "17O", "quadrupole_coupling_size_MHz": 5.65, "highest_NQR_line_MHz": 1.68}, "O11": {"Vzz_1e21_V_per_m2": 9.37, "asymmetry": 0.18, "isotope": "17O", "quadrupole_coupling_size_MHz": 5.8, "highest_NQR_line_MHz": 1.73}, "O12": {"Vzz_1e21_V_per_m2": 9.84, "asymmetry": 0.09, "isotope": "17O", "quadrupole_coupling_size_MHz": 6.09, "highest_NQR_line_MHz": 1.82}, "O13": {"Vzz_1e21_V_per_m2": 9.91, "asymmetry": 0.26, "isotope": "17O", "quadrupole_coupling_size_MHz": 6.13, "highest_NQR_line_MHz": 1.82}, "O14": {"Vzz_1e21_V_per_m2": 9.19, "asymmetry": 0.35, "isotope": "17O", "quadrupole_coupling_size_MHz": 5.69, "highest_NQR_line_MHz": 1.67}, "O15": {"Vzz_1e21_V_per_m2": 10.7, "asymmetry": 0.64, "isotope": "17O", "quadrupole_coupling_size_MHz": 6.59, "highest_NQR_line_MHz": 1.85}, "O16": {"Vzz_1e21_V_per_m2": 9.15, "asymmetry": 0.24, "isotope": "17O", "quadrupole_coupling_size_MHz": 5.67, "highest_NQR_line_MHz": 1.68}, "O17": {"Vzz_1e21_V_per_m2": -9.86, "asymmetry": 0.89, "isotope": "17O", "quadrupole_coupling_size_MHz": 6.1, "highest_NQR_line_MHz": 1.64}, "O18": {"Vzz_1e21_V_per_m2": 9.04, "asymmetry": 0.32, "isotope": "17O", "quadrupole_coupling_size_MHz": 5.59, "highest_NQR_line_MHz": 1.64}, "O19": {"Vzz_1e21_V_per_m2": -9.78, "asymmetry": 0.9, "isotope": "17O", "quadrupole_coupling_size_MHz": 6.05, "highest_NQR_line_MHz": 1.63}, "O20": {"Vzz_1e21_V_per_m2": 9.21, "asymmetry": 0.23, "isotope": "17O", "quadrupole_coupling_size_MHz": 5.7, "highest_NQR_line_MHz": 1.69}, "O21": {"Vzz_1e21_V_per_m2": 8.26, "asymmetry": 0.46, "isotope": "17O", "quadrupole_coupling_size_MHz": 5.11, "highest_NQR_line_MHz": 1.48}, "O22": {"Vzz_1e21_V_per_m2": 10.8, "asymmetry": 0.63, "isotope": "17O", "quadrupole_coupling_size_MHz": 6.7, "highest_NQR_line_MHz": 1.88}, "O23": {"Vzz_1e21_V_per_m2": 10.7, "asymmetry": 0.65, "isotope": "17O", "quadrupole_coupling_size_MHz": 6.64, "highest_NQR_line_MHz": 1.86}, "O24": {"Vzz_1e21_V_per_m2": 8.02, "asymmetry": 0.51, "isotope": "17O", "quadrupole_coupling_size_MHz": 4.96, "highest_NQR_line_MHz": 1.42}}}, "structure": {"cell": {"a": 8.521, "b": 8.526, "c": 8.989, "alpha": 90.22, "beta": 118.18, "gamma": 119.86}, "sites": [["Mn", "1a", 0, 0, 0], ["V", "1a", 0.3851, 0.1956, 0.5792], ["V", "1a", 0.3881, 0.6962, 0.0834], ["V", "1a", 0.993, 0.4982, 0.4897], ["Sb", "1a", 0.7212, 0.8593, 0.5813], ["Sb", "1a", 0.7321, 0.3674, 0.0944], ["P", "1a", 0.1733, 0.7951, 0.2659], ["P", "1a", 0.1836, 0.8846, 0.7711], ["P", "1a", 0.4688, 0.5899, 0.7691], ["P", "1a", 0.4737, 0.3834, 0.2668], ["P", "1a", 0.8833, 0.2991, 0.7653], ["P", "1a", 0.8886, 0.0948, 0.2712], ["O", "1a", 0.0412, 0.592, 0.2923], ["O", "1a", 0.0668, 0.7227, 0.6002], ["O", "1a", 0.0766, 0.4596, 0.932], ["O", "1a", 0.0987, 0.1544, 0.441], ["O", "1a", 0.2554, 0.5363, 0.5974], ["O", "1a", 0.2809, 0.9494, 0.4314], ["O", "1a", 0.3129, 0.855, 0.939], ["O", "1a", 0.3142, 0.2115, 0.1024], ["O", "1a", 0.3174, 0.0734, 0.7539], ["O", "1a", 0.3446, 0.7956, 0.2519], ["O", "1a", 0.4583, 0.5531, 0.2447], ["O", "1a", 0.4754, 0.6307, 0.9356], ["O", "1a", 0.491, 0.3499, 0.4367], ["O", "1a", 0.5053, 0.4364, 0.7544], ["O", "1a", 0.6447, 0.7795, 0.7654], ["O", "1a", 0.6735, 0.2413, 0.7442], ["O", "1a", 0.7021, 0.4526, 0.2903], ["O", "1a", 0.7048, 0.9121, 0.2582], ["O", "1a", 0.8443, 0.2557, 0.2921], ["O", "1a", 0.8757, 0.3437, 0.5948], ["O", "1a", 0.891, 0.1013, 0.1042], ["O", "1a", 0.8962, 0.1205, 0.7614], ["O", "1a", 0.9872, 0.8673, 0.7659], ["O", "1a", 0.9956, 0.7833, 0.0969]], "relaxed_in": "r²SCAN+U (U = 1.7 eV on Mn and 1 eV on V)", "starting_structure": "a calculated one from the Materials Project"}, "ground_state": {"method": "r²SCAN+U", "program": "dft", "energy_above_hull_meV_per_atom": 63, "magnetic_order": "ferromagnetic"}, "notes_on_the_results": {"notes": ["By Löwdin's projections, Sb1's p orbital along the axis of Vzz holds 0.67 electrons, and the two across it 0.45 each on average; Sb2's p orbital along the axis of Vzz holds 0.68 electrons, and the two across it 0.42 each on average. These counts move charge from anions to cations, so they compare only between sites with like neighbours, and to about 0.03 electron. In our tests such counts followed large changes of a gradient, but not always those of about 10%.", "Where the asymmetry is near 1, Vzz's sign and axis say little.", "The remaining notes are on the crystal's structure and ground state.", "The crystal's relaxation began in space group R3 with 36 atoms in the primitive cell, and didn't keep that symmetry.", "The electrons with a U may settle in several states, and this is the lowest that a search found in this cell."]}, "run_times": {"this_property": ["r²SCAN+U single point with electric field gradients (36 atoms, 96 k-points, spin-polarised): 4.5 min on 16 vCPUs (AMD EPYC).", "r²SCAN+U single point (36 atoms, 96 k-points, spin-polarised): 6.5 min on 16 vCPUs (AMD EPYC).", "Together these used 2.9 vCPU-hours."]}}